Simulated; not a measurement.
{"material": "amorphous Si₆₂H₂₄N₇O₇ at 2.322 g/cm³", "nominal_atomic_percent": {"H": 24.0, "N": 7.0, "O": 7.0, "Si": 62.0}, "how_its_cells_were_made": "Learned potentials (NEPs) cooled 6 melts of about 118 atoms (starting temperature 2200 to 2500 K) at 4.8 to 21 K/ps, at the stated density. Of several coolings of each, the amorphous one of lowest energy was annealed by the learned potential PET-MAD. The amorphous ones were 4 from NEP89 and 2 from the NEP fitted to PBEsol. VASP, in r²SCAN+rVV10 without spin, then relaxed each glass's atoms at 0 K. Springs hindered gas molecules from forming while it was hot, and O from bonding to C or H. The density is an input. So fast a quench leaves far more dangling bonds than a real film has, and the composition may really crystallise or unmix.", "cell": "Number 5 of 6. One cell's values scatter about the glass's.", "atoms_in_the_cell": {"H": 29, "N": 9, "O": 8, "Si": 74}, "structure": {"method": "A learned potential's quench, last relaxed in r²SCAN+rVV10 by our DFT code.", "cubic_cell_side_angstrom": 11.909, "positions_angstrom": {"H": [[1.94, 0.86, 10.82], [2.06, 6.37, 7.47], [9.56, 2.62, 5.98], [8.05, 9.35, 0.27], [1.22, 3.31, 11.68], [0.69, 2.59, 5.88], [8.58, 5.8, 8.18], [2.71, 7.96, 10.96], [6.12, 9.28, 9.97], [3.0, 2.46, 9.11], [0.07, 1.99, 0.0], [6.01, 3.93, 0.39], [5.81, 8.39, 5.96], [8.99, 1.05, 6.68], [11.82, 4.73, 1.5], [10.76, 10.54, 9.88], [8.26, 10.22, 10.16], [4.35, 7.38, 7.13], [9.99, 4.63, 6.3], [4.42, 9.6, 11.46], [6.95, 7.64, 8.35], [10.85, 2.5, 1.68], [10.0, 9.04, 11.39], [5.24, 3.61, 9.42], [2.15, 9.88, 11.05], [1.27, 7.83, 5.68], [0.71, 9.07, 9.61], [5.35, 5.12, 10.9], [10.97, 6.65, 2.9]], "N": [[11.61, 3.82, 3.75], [1.55, 5.76, 3.19], [7.34, 2.09, 4.55], [2.48, 3.76, 4.81], [4.28, 5.9, 2.75], [3.73, 4.22, 7.35], [5.19, 4.23, 5.02], [6.84, 6.04, 3.78], [6.1, 2.71, 7.11]], "O": [[7.72, 4.36, 5.72], [6.11, 5.39, 7.77], [2.79, 8.11, 3.39], [3.34, 6.18, 5.24], [7.83, 6.87, 6.13], [0.56, 5.43, 5.69], [9.48, 5.65, 4.32], [5.92, 3.79, 2.57]], "Si": [[11.77, 2.32, 2.85], [2.1, 5.24, 10.01], [6.1, 1.0, 7.42], [8.23, 0.37, 1.39], [2.45, 11.89, 7.93], [0.49, 2.84, 7.33], [5.39, 9.84, 8.81], [5.33, 6.58, 11.14], [10.4, 4.33, 11.1], [6.94, 7.28, 2.55], [3.17, 2.3, 4.15], [6.27, 9.58, 6.71], [1.04, 4.63, 4.36], [9.81, 8.61, 8.21], [6.83, 1.07, 3.2], [9.39, 3.37, 9.18], [2.43, 4.13, 0.11], [1.97, 11.36, 2.81], [1.98, 1.67, 2.31], [5.19, 11.47, 5.89], [5.03, 2.38, 2.58], [3.69, 2.23, 0.69], [4.17, 10.78, 2.4], [8.25, 0.18, 7.64], [4.58, 0.15, 9.01], [0.3, 7.35, 0.35], [6.53, 3.25, 5.55], [7.41, 1.4, 11.37], [3.67, 4.62, 5.7], [3.12, 0.53, 5.75], [5.98, 10.97, 3.85], [5.33, 3.98, 8.0], [9.24, 4.43, 1.24], [7.37, 6.41, 7.64], [8.57, 6.65, 1.08], [8.0, 5.77, 4.96], [2.44, 3.63, 8.37], [8.21, 4.92, 10.31], [9.07, 2.39, 4.6], [11.47, 11.42, 5.8], [11.82, 6.04, 10.39], [10.49, 7.63, 1.9], [1.62, 9.2, 0.35], [2.11, 9.7, 7.04], [7.42, 3.6, 0.1], [7.64, 7.08, 10.91], [0.19, 8.97, 8.2], [8.97, 8.92, 10.32], [10.47, 9.3, 5.55], [3.41, 7.13, 9.95], [2.99, 6.53, 3.67], [9.94, 4.26, 3.51], [10.61, 0.75, 4.06], [3.36, 8.72, 1.94], [9.82, 9.4, 3.28], [7.48, 9.33, 3.29], [5.06, 0.84, 11.17], [11.06, 6.67, 8.26], [10.26, 11.38, 2.18], [5.1, 10.69, 0.32], [7.21, 10.2, 1.15], [8.93, 1.13, 9.62], [1.17, 5.52, 1.53], [1.65, 10.83, 5.03], [0.59, 0.69, 11.44], [0.92, 6.74, 6.61], [4.89, 7.02, 1.5], [10.98, 0.09, 9.84], [10.69, 4.39, 7.56], [0.16, 0.59, 7.86], [8.56, 9.94, 6.75], [3.75, 8.37, 8.05], [0.4, 10.98, 1.15], [5.52, 5.02, 3.53]]}}, "density": {"method": "It's an input.", "g_per_cm3": 2.32}, "pressure": {"method": "The static pressure at that density, in r²SCAN+rVV10 by our DFT code.", "known_error": "It was within 1.5 GPa of VASP's in 19 films. It depends on the quench, and isn't a prediction of a deposited film's stress.", "gpa": 5.5}, "thermal_conductivity": {"method": "Calculated by the harmonic theory of Allen and Feldman, in r²SCAN+rVV10 without spin, by our plane-wave PAW DFT code. That relaxed the cell's atoms again at its volume, to 0.003 eV/Å, and found its force constants by perturbation theory, at 500 eV and the k-point (¼, ¼, ¼). They were interpolated to 4×4×4 wavevectors, with the long-ranged forces of the Born charges. A mode's diffusivity sums its couplings to the others by the heat flux, and we gave that sum's delta function a Gaussian's standard deviation of 1.3 meV, which is four spacings of the lower half of the modes. The modes have Bose–Einstein statistics, and the structure is frozen at every temperature. Anharmonicity, the long free paths of sound waves, any electrons' heat and a film's interfaces are left out.", "known_error": "It failed its check, and can read far too low. For 17 films of silicon nitride, silicon and carbon at room temperature, it gave a median 0.7 of the measured value, and 0.4 to 1.0 for eight in ten. It told them apart no better than one constant does. Hydrogenated silicon came out at a third of the measured value, and a bulk diamond-like carbon at under a tenth. Three carbon films read 0.8 to 1.5 at room temperature, and 0.4 to 0.9 at 100 K.", "at_300_k_w_per_m_k": 0.607, "along_x_y_and_z_at_300_k_w_per_m_k": [0.703, 0.562, 0.558], "by_temperature_w_per_m_k": {"100 K": 0.354, "150 K": 0.463, "200 K": 0.532, "250 K": 0.577, "300 K": 0.607, "400 K": 0.643, "500 K": 0.663, "600 K": 0.674}}, "dielectric_response": {"method": "Perturbation theory in r²SCAN+rVV10 by our DFT code, on a shifted 2×2×2 mesh, with the ions' part from the harmonic modes at Γ. One soft mode can dominate that part in a cell.", "known_error": "These weren't checked against measurements, and defect levels in a quenched cell's gap can inflate them. In 16 cells the electronic constant was a median 7% above that of a method in VASP, and the static one 11%.", "electronic_dielectric_constant": 10.1, "static_dielectric_constant": 12.3, "mean_born_charges_e": {"H": -0.57, "N": -2.96, "O": -2.5, "Si": 0.86}}, "run_times": ["r²SCAN+rVV10 relaxation, perturbation theory with a field and Allen–Feldman sums in our DFT code (120 atoms): 1,818 s on 16 vCPUs (AMD EPYC)."]}